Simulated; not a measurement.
{"formula": "LaCuSb2", "space_group": "P4/nmm", "property": "electron–phonon coupling and superconductivity", "method": {"name": "Harmonic phonons and their coupling to the electrons by linear response in r²SCAN, without spin–orbit coupling, and then the isotropic Eliashberg equations, with an assumed μ* of 0.13, the conventional value (arXiv:cond-mat/9604124), which we take at the phonons' root mean square energy", "program": "dft", "known_error": "In our tests on 39 superconductors it gave 0.3 to 5.5 times the measured transition temperature, and typically 1.3 times, on 20 its λ was typically 1.5 times the value inferred from experiment, and a few metals that hardly superconduct, or don't, got transitions of up to 12 K."}, "notes": ["The mesh of phonons stands for a supercell 12 Å wide. The electrons' smearing of 0.4 eV, with which the phonons were calculated, can hide a weak charge-density wave. For the sums over the Fermi surface, the phonons and their coupling were interpolated onto a much denser mesh.", "Our own script gets the gap at 0 K, which is Δ and not 2Δ, from the isotropic transition by Mitrović's fit, the coherence length from that gap, and the penetration depth from λ and the plasma energy, as means over directions for a crystal without defects."], "caution": "Some of these results are doubtful; see the notes after them.", "structure": {"origin_choice": 2, "cell": {"a": 4.361, "c": 10.405}, "sites": [["La", "2c", 0.25, 0.25, 0.2496], ["Cu", "2a", 0.75, 0.25, 0], ["Sb", "2b", 0.75, 0.25, 0.5], ["Sb", "2c", 0.25, 0.25, 0.8554]], "relaxed_in": "r²SCAN+rVV10", "starting_structure": "a calculated one from the Materials Project"}, "values": {"electron_phonon_coupling_lambda": 0.52, "lambda_by_the_element_that_moves": {"La": 0.13, "Cu": 0.13, "Sb": 0.26}, "three_lowest_branches_share_of_lambda_percent": 38, "most_strongly_coupled_share_of_the_zone_that_gives_half_of_lambda_percent": 33, "superconducting_temperature_K": 0.72, "superconducting_temperature_at_other_mu_star_K": {"0.10": 1.2, "0.16": 0.38}, "superconducting_temperature_anisotropic_K": 1.2, "superconducting_temperature_by_mcmillans_formula_K": 0.87, "superconducting_temperature_by_allen_and_dynes_formula_K": 0.89, "superconducting_gap_meV": 0.11, "gap_spread_percent": 120, "london_penetration_depth_nm": 51, "coherence_length_nm": 940, "sommerfeld_coefficient_with_phonon_enhancement_mJ_per_K2_per_mol_of_formula_units": 5.5, "states_of_both_spins_at_fermi_level_per_eV_per_atom": 0.39, "plasma_energy_eV": 4.8, "root_mean_square_fermi_speed_1e6_m_per_s": 0.75, "coupling_weighted_logarithmic_mean_phonon_energy_meV": 8.5, "coupling_weighted_root_mean_square_phonon_energy_meV": 11, "lambda_times_mean_square_phonon_energy_meV2": 65, "phonon_energy_below_which_half_of_lambda_lies_meV": 10, "highest_phonon_energy_meV": 21}, "measured": ["The measured superconducting critical temperature is 1 K, by resistivity, magnetisation and heat capacity, on a single crystal (Akiba and Kobayashi, arXiv:2305.15619, 2023).", "The measured Sommerfeld coefficient is 4.65 mJ/K² per mole of formula units, by relaxation calorimetry, on a single crystal (Akiba and Kobayashi, arXiv:2305.15619, 2023).", "A measured coefficient includes the enhancement of the electrons' mass by phonons and by spin fluctuations.", "Measured: Sommerfeld coefficient 1.16 mJ/(K² mol of atoms) (by relaxation calorimetry, on a single crystal)."], "ground_state": {"method": "r²SCAN+rVV10", "program": "dft", "energy_above_hull_meV_per_atom": 0, "magnetic_order": "none"}, "notes_on_the_results": {"notes": ["The values aren't for the structure given, but for the one to which it relaxes again in r²SCAN without dispersion forces, where its volume is 1.6% larger.", "The density of states is averaged over much less than 0.1 eV, and a mean over that range differs from it.", "The anisotropic transition temperature is from equations that let the gap vary over the Fermi surface, and follow the density of states away from the Fermi level. At a quarter of that temperature, the middle 90% of the states at the Fermi level have gaps of 0.04 to 0.22 meV, a spread of 122% of their mean.", "With an eighth of the points on the mesh for the Fermi surface, λ comes out 1% lower, and the transition within 0.1 K. The full mesh's density of states is within 3% of the converged one. The phonons' own mesh wasn't refined. At q = (0, 0, 0.5), q = (0.5, 0, 0.5) and q = (0.5, 0.5, 0.5) in the reciprocal axes of the cell that is given, where a distortion would double the primitive cell, the phonons are merely interpolated, so an instability there could be missed.", "The Fermi level lies on a narrow peak, where the density of states is 25% above its mean over about 0.2 eV either way. The smeared phonons don't feel that peak, and scattering would wash it out, so λ may be too high.", "A run warned that the anisotropic equations gave gaps of both signs. An assumed μ* can then stand for too little repulsion, so their transition temperature may be too high."]}, "run_times": {"this_property": ["r²SCAN single point, 2 runs (8 atoms): 8 s (64 k-points) and 13 s (432 k-points) on 4 vCPUs (AMD EPYC).", "r²SCAN relaxation (8 atoms, 196 k-points, 6 steps): 17 s on 4 vCPUs (AMD EPYC).", "r²SCAN DFPT electron–phonon coupling with its ground state, Boltzmann resistivity and Eliashberg equations (8 atoms, 216 k-points, 8-point q-mesh, 4,096-point fine k- and q-mesh): 30 min on 60 vCPUs (Intel Xeon).", "Together these used 30 vCPU-hours."]}}